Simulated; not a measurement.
{"formula": "Mg6ZnIn12", "space_group": "R-3", "property": "relaxed structure and formation energy", "method": {"name": "r²SCAN", "program": "dft", "known_error": "On alloys and other crystals with few anions or none in our tests, it missed measured formation enthalpies by 0.05 eV per atom and volumes by 1.5% on average. Its competing phases and elements may have used any of our builds. Put on one zero, their energies agreed within 0.13 meV per atom in nine of ten, but about one magnetic run in fifty ended in another state."}, "notes": ["A learned potential took the relaxation's first steps, and DFT finished it. No distortion of lower symmetry was looked for, except any that an order of spins or orbitals brings, so the crystal may be unstable against one.", "The hull is built from a list of measured and predicted phases of these elements, in the same method. Most of those were relaxed by a learned potential and then loosely by DFT, which in a few left the potential's cell as it was.", "The states at the Fermi level are averaged over about 0.1 eV.", "A label such as In1 counts that element's sites, in the structure's order.", "The formation energy is relative to hcp Mg, hcp Zn and tetragonal In.", "Our list of phases has no other structure of this formula, so none was compared."], "values": {"formation_energy_eV_per_atom": -0.037, "energy_above_hull_meV_per_atom": 70, "cohesive_energy_eV_per_atom": 2.17, "band_gap_eV": 0.0, "states_at_fermi_level_per_eV_per_atom": 0.42, "unenhanced_sommerfeld_coefficient_mJ_per_K2_per_mol_of_atoms": 0.98, "density_g_per_cm3": 5.8, "volume_Å3_per_atom": 23.94, "magnetic_order": "none", "dimensions_of_bonding": 3, "is_polar": false, "nearest_neighbours_Å": {"Mg–Zn": 3.0, "Mg–In": 3.04, "Zn–In": 3.04}, "neighbours": {"Mg": "1 Zn at 3.00 Å, 9 In at 3.04 to 3.52 Å and 2 Mg at 3.15 Å [distorted icosahedron]", "Zn": "6 Mg at 3.00 Å and 6 In at 3.04 Å [icosahedron]", "In1": "1 Zn at 3.04 Å, 6 In at 3.06 to 3.70 Å and 5 Mg at 3.09 to 3.52 Å", "In2": "4 Mg at 3.04 to 3.43 Å and 8 In at 3.22 to 3.70 Å"}, "lowest_mixture_of_other_formulas": [{"formula": "Mg2In5", "space_group": "P4/mbm", "share_of_atoms": 0.737, "formation_energy_eV_per_atom": -0.096, "structure_is_by_analogy": true}, {"formula": "Mg3In4", "space_group": "Cmmm", "share_of_atoms": 0.184, "formation_energy_eV_per_atom": -0.123, "structure_is_by_analogy": true}, {"formula": "MgZn2", "space_group": "P6_3/mmc", "share_of_atoms": 0.079, "formation_energy_eV_per_atom": -0.165, "structure_is_from": "the Materials Project"}], "energy_above_that_mixture_meV_per_atom": 70}, "structure": {"cell": {"a": 10.722, "c": 13.707}, "sites": [["Mg", "18f", 0.0299, 0.4332, 0.707], ["Zn", "3a", 0, 0, 0], ["In", "18f", 0.0312, 0.1854, 0.8238], ["In", "18f", 0.0537, 0.8541, 0.4039]], "relaxed_in": "r²SCAN", "before_relaxation": {"source": "a calculated one from the Alexandria database", "space_group": "R-3", "cell": {"a": 10.703, "c": 14.248}, "sites": [["Mg", "18f", 0.0316, 0.4355, 0.7045], ["Zn", "3a", 0, 0, 0], ["In", "18f", 0.0288, 0.1858, 0.8209], ["In", "18f", 0.0561, 0.8526, 0.4063]]}}, "notes_on_the_results": {"notes": ["No moments survive from a start with parallel spins."]}, "run_times": {"relaxation_and_ground_state": ["The learned potential PET-MAD, first guess at the structure, which DFT may not use (19 atoms): 11 s on 4 vCPUs (AMD EPYC).", "r²SCAN single point, 2 runs (19 atoms): 14 s (81 k-points, light settings) and 57 s (3×3×3 k-mesh, spin-polarised) on 4 vCPUs (Intel Xeon).", "r²SCAN single point, 2 runs (19 atoms): 12 s (81 k-points, spin-polarised, light settings) and 18 s (200 k-points) on 16 vCPUs (Intel Xeon).", "r²SCAN relaxation, 2 runs (19 atoms): 11 s (108 k-points, 6 steps) and 27 s (200 k-points, 5 steps) on 16 vCPUs.", "r²SCAN single point with band energies (19 atoms, 108 k-points, bands at 78 k-points): 24 s on 16 vCPUs (Intel Xeon).", "Together these used 30 vCPU-minutes."]}}